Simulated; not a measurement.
{"formula": "TiAg", "space_group": "P4/nmm", "property": "optical response and colour of a metal", "method": {"name": "r²SCAN", "program": "dft", "known_error": "In our tests on 21 metals, its reflectance near 633 nm missed the measured one by 4 percentage points in the median, but by 19 to 28 in copper, TiN and AuAl₂, and in an earlier test by 38 in VN."}, "notes": ["The spectrum is that of independent particles, without local fields or spin–orbit coupling. The free electrons' damping isn't calculated, but taken as 0.1 eV. The transitions between bands are smeared by 0.1 eV, and their lifetimes, which would smooth peaks and dips, are left out.", "A reflectance is a flat surface's at normal incidence, and the colour is that of its mirror reflection in daylight. They and ε are means over polarisations. The film is free-standing and has that mean ε, and the sunlight is AM1.5G. The sphere is far smaller than the wavelength, and a value for a range is a mean over photon energy. The dip is the lowest clear local minimum from 390 to 750 nm, and its place is only rough.", "r²SCAN puts the filled d bands of Ag too high, so any transitions from them begin too low, in a true metal by some tenths of an eV. These are the figures of the magnetic order that is given, and can change much with that order. The plasma energy and colour can be far off if the moments are false.", "The lowest plasmon is taken as the first energy at which ε₁ rises through zero with an ε₂ under 2, or under 5 if that zero is sharp. The strongest peak of energy loss can lie far higher. Over 8 eV ε₁ often grazes zero, so the plasmon can be many eV wide, and another zero could have counted. Its energy hasn't been tested against measurement.", "The remaining notes are on the crystal's structure and ground state.", "A crystal with this formula and space group has been made, but this one began from another, predicted structure, and needn't have the same arrangement of atoms."], "caution": "The crystal's structure or ground state is in some doubt; see the notes after the results.", "structure": {"origin_choice": 2, "cell": {"a": 3.251, "c": 6.387}, "sites": [["Ti", "2c", 0.25, 0.25, 0.1271], ["Ag", "2c", 0.25, 0.25, 0.6283]], "relaxed_in": "r²SCAN", "starting_structure": "a calculated one from the Alexandria database"}, "values": {"unscreened_plasma_energy_of_free_electrons_eV": 3.74, "least_unscreened_plasma_energy_over_polarisations_eV": 3.04, "polarisation_of_plasmon_and_onset": "across c", "lowest_plasmon_eV": 11.26, "interband_onset_eV": null, "reflectance_percent": {"450 nm": 47, "550 nm": 63, "633 nm": 65, "650 nm": 65}, "permittivity_at_633_nm": {"ε1": -7.9, "ε2": 31}, "dip_in_reflectance": {"wavelength_nm": 440, "reflectance_percent": 47}, "interband_ε2": {"0.5 eV": 16, "0.75 eV": 22, "1 eV": 30, "1.25 eV": 36, "1.5 eV": 37, "2 eV": 29, "3 eV": 15, "5 eV": 8.9}, "plasmonic_quality_−ε1/ε2_at_633_nm": 0.26, "colour_CIELAB": {"L*": 84, "a*": -4, "b*": 12, "C*": 13}, "sunlight_absorbed_by_an_opaque_piece_percent": 41, "daylight_through_a_10_nm_film_percent": 20, "width_of_hyperbolic_range_eV": 0.0, "absorption_of_a_small_sphere_in_water_um2_per_um3": {"400 to 700 nm": 16, "700 to 1350 nm": 3.4}, "mean_interband_ε2_from_800_to_2500_nm": 29}, "ground_state": {"method": "r²SCAN", "program": "dft", "energy_above_hull_meV_per_atom": 24, "magnetic_order": "antiferromagnetic", "kind_of_order_is_decided_in_this_method": false}, "notes_on_the_results": {"notes": ["The free electrons' plasma energy is 3.74 eV (4.1 across c and 3.0 along c). The plasmon is given for light polarised across c, where the crystal conducts best. That polarisation's ε₁ first rises through zero at 0.66 eV, but with an ε₂ of 24 that is too damped to count as a plasmon. The lowest zero that is sharp, or has little loss, is the plasmon at 11.26 eV.", "Up to 8 eV, the mean ε₂ of the transitions between bands has local peaks of 36 at 1.6 eV, 15 at 3.0 eV and 11 at 5.4 eV. For light polarised across c, the ε₂ of the transitions between bands is already over 1 at 0.3 eV, the lowest energy that is looked at, so no onset is given. A clear window, in which it stays under 1 just above the plasmon, is looked for only where the plasmon lies under 5 eV.", "At 633 nm, depending on the polarisation, it reflects 67% across c and 61% along c, a contrast of 6 points.", "Between 0.5 and 5 eV, a small sphere of it in water absorbs with its most prominent peak at 4.23 eV, where its cross-section for each volume is 63 μm² per μm³ and ε is −3.0 + 5.0i for the polarisation that absorbs most. The sphere's plasmon needs ε₁ near −3.5 and a small ε₂.", "From 4.85 eV to 5.29 eV, ε₁ is negative for one polarisation and positive for another, and that is the widest of several such stretches. But to count as hyperbolic it has to be larger in size than ε₂ in both, and no such range is 0.05 eV wide. Within that stretch it comes nearest at 5.06 eV, where ε is 0.13 + 9.3i across c and −0.34 + 8.3i along c.", "The remaining notes are on the crystal's structure and ground state.", "The crystal lies 24 meV per atom above another structure of this formula, one from the Materials Project in space group P4/nmm too, with much the same sites.", "The magnetic order is undecided, since the lowest states are too close to rank with confidence. Only some starts reach its moments, and DFT often gives such a metal moments that the real one lacks, so this one's may not be real."]}, "run_times": {"this_property": ["r²SCAN single point with independent-particle optics (8 atoms, 1,600 k-points, 800-point k-mesh for the optics, 125 bands, k·p interpolation between the k-points, spin-polarised): 1.9 min on 16 vCPUs (AMD EPYC)."]}}